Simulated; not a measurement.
{"formula": "TiRhBi", "space_group": "F-43m", "property": "orbital make-up of the electronic states", "method": {"name": "r²SCAN, with Löwdin's projections of the states", "program": "our DFT code", "known_error": "In our tests on 61 crystals, our DFT code and VASP agreed within 0.05 eV on a centre and 1 point on a share nine times in ten, but another choice of orbitals often changes a share by 10 to 60% of itself, and typically moves a centre by 0.1 eV, or by 0.3 for an early metal's d and 0.7 for a metal's p."}, "notes": ["Our DFT code projects the states on free atoms' orbitals, made orthogonal by Löwdin's method, and our own script averages over energy, so counts and shares are approximate.", "A shell's centre is the mean energy of the middle 80% of its filled states, over all its element's atoms, and its marks are the means around their 10% and 90% points. Its count includes its share of the bonds, so a formally empty shell has one too.", "Energies are from the valence-band top, and states are counted down to −12 eV, or −17 for Ti 3d, Bi 6s and Bi 6p. A shell may have gaps between its marks, so its centre is a mean and needn't be a level. Weight in a distant band can pull a mark far out, and the centre too.", "The shares of the highest filled and the lowest empty state are means over any states that are degenerate with them. Those within 0.3 eV can differ, since a flatter band nearby can outweigh that state.", "The rest of the states lies in shells that aren't named, such as most elements' outer s, or in no orbital, as between the atoms. Most metals' empty p shells aren't projected on, so their neighbours' counts and shares take in part of that weight.", "These states are calculated without spin–orbit coupling, which would split Bi 6p."], "caution": "The crystal's structure or ground state is in some doubt; see the notes after the results.", "values": {"filled_shells": {"Ti 3d": {"electrons_per_atom": 2.8, "centre_eV": -1.65, "lower_mark_eV": -4.2, "upper_mark_eV": -0.4}, "Rh 4d": {"electrons_per_atom": 8.4, "centre_eV": -2.82, "lower_mark_eV": -4.3, "upper_mark_eV": -1.4}, "Bi 6s": {"electrons_per_atom": 1.6, "centre_eV": -11.51, "lower_mark_eV": -12.0, "upper_mark_eV": -8.3}, "Bi 6p": {"electrons_per_atom": 3.6, "centre_eV": -3.33, "lower_mark_eV": -5.1, "upper_mark_eV": -0.8}}, "shares_within_0.3_eV_of_the_valence_band_top_percent": {"Ti 3d": 80, "Bi 6p": 11, "Rh 4d": 4, "the rest": 5}, "shares_within_0.3_eV_of_the_conduction_band_bottom_percent": {"Ti 3d": 80, "Rh 4d": 11, "Bi 6p": 7, "Bi 6s": 1, "the rest": 2}, "shares_of_the_highest_filled_state_percent": {"Ti 3d": 90, "Bi 6p": 5, "the rest": 5}, "shares_of_the_lowest_empty_state_percent": {"Ti 3d": 99, "the rest": 1}}, "structure": {"cell": {"a": 6.231}, "sites": [["Ti", "4a", 0, 0, 0], ["Rh", "4c", 0.25, 0.25, 0.25], ["Bi", "4b", 0.5, 0.5, 0.5]], "relaxed_in": "r²SCAN", "starting_structure": "a calculated one from the Open Quantum Materials Database"}, "ground_state": {"method": "r²SCAN", "program": "our DFT code", "energy_above_hull_meV_per_atom": 0, "magnetic_order": "none"}, "notes_on_the_results": {"notes": ["The remaining notes are on the crystal's structure and ground state.", "Spin–orbit coupling narrows the gap in r²SCAN little, if at all. In our tests on such compounds of Pb, Bi or Po, that gap was typically 20 to 30% narrower than HSE06's, which may itself be too wide."]}, "run_times": {"this_property": ["Our DFT code, r²SCAN single point with density of states (3 atoms, 8×8×8 k-mesh, 16×16×16 k-mesh for the density of states): 10 s on 4 vCPUs (AMD EPYC)."]}}